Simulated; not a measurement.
{"formula": "Cs4LaU3Se8", "space_group": "R-3m", "property": "magnetic ground state among collinear orders", "method": {"name": "r²SCAN+rVV10", "program": "dft", "known_error": "On compounds of Ce, Yb and the actinides in our tests, it told rightly whether a magnet has a net moment or is an antiferromagnet in 29 of 41, and gave moments to 30 of 43 that have no magnetic order. Its competing phases and elements may have used any of our builds. Put on one zero, their energies agreed within 0.13 meV per atom in nine of ten, but about one magnetic run in fifty ended in another state."}, "notes": ["The moments are spins alone, and a site's is that within a sphere whose radius is about 0.4 of its atom's shortest bond.", "A label such as Se1 counts that element's sites, in the structure's order.", "The values with spin–orbit coupling rest on a further run, with no atom moved and the spins started along c. All the others leave it out. A small change in an actinide's spin doesn't show that the coupling matters little.", "The polarisation is averaged over about 0.1 eV.", "A partly filled 5f shell has several states in r²SCAN, and a calculation can end in one that is up to 0.1 eV per atom above the lowest, with another gap and another ranking of the magnetic orders.", "The moments on uranium are the spins alone, without the orbital moment, which opposes the spin and is usually as large or larger. The real moments on uranium, and their order, may be quite different, or they may vanish.", "r²SCAN+rVV10 can give a metal moments that are too large, or that the real one lacks, and can choose the wrong order."], "caution": "Some of these results are doubtful; see the notes after them.", "structure": {"cell": {"a": 8.741, "c": 25.003}, "sites": [["Cs", "3a", 0, 0, 0], ["Cs", "9e", 0.5, 0, 0], ["La", "3b", 0, 0, 0.5], ["U", "9d", 0.5, 0, 0.5], ["Se", "6c", 0, 0, 0.2298], ["Se", "18h", 0.1641, 0.8359, 0.1025]], "relaxed_in": "r²SCAN+rVV10", "starting_structure": "a calculated one from the Alexandria database"}, "values": {"magnetic_order": "ferromagnetic", "kind_of_order_is_decided_in_this_method": false, "net_moment_μB_per_formula_unit": 9.0, "magnetisation_T": 0.19, "site_moments_μB": {"La": 0.04, "U": [2.72, 2.68], "Se1": -0.05}, "spin_polarisation_at_fermi_level_percent": 100, "whole_band_gap_of_the_insulating_spin_eV": 2.66, "with_spin_orbit": {"sizes_of_spin_moments_μB": {"U": 2.53}, "net_spin_moment_μB_per_formula_unit": 8.66}, "without_it_on_the_same_k_points": {"sizes_of_spin_moments_μB": {"U": 2.67}, "net_spin_moment_μB_per_formula_unit": 9.0}, "list_of_orders_from_another_structure_or_filling": [{"order": "parallel spins", "energy_meV_per_magnetic_atom": 0}, {"order": "spins opposed in 2/3 of the U–U pairs at 4.37 Å and 1/3 at 8.70 Å", "energy_meV_per_magnetic_atom": 0.1}, {"order": "spins opposed in none of the U–U pairs at 4.37 Å and all at 8.70 Å", "energy_meV_per_magnetic_atom": 1.3}, {"order": "spins opposed in 2/3 of the U–U pairs at 4.37 Å and 2/3 at 8.70 Å", "energy_meV_per_magnetic_atom": 3.6}]}, "ground_state": {"method": "r²SCAN+rVV10", "program": "dft", "energy_above_hull_meV_per_atom": 0}, "notes_on_the_results": {"notes": ["By their coarse meshes of k-points, the list's energies can be several meV off.", "The runs in the list of orders had another structure, spin state or filling of the orbitals than the ground state, so their energies don't measure the coupling of its spins.", "The magnetic order is undecided, since an order that lay near or below parallel spins in rougher runs has no final run on this structure. The values are for the lowest that has one.", "This is the lowest state found from five collinear starts. The list's distances and energies, per U, are from rougher runs with fewer k-points, on the structure to which parallel spins first relaxed. With the two compared states relaxed and with the full k-points, the best other state (spins opposed in 2/3 of the pairs at 4.37 Å and 2/3 at 8.70 Å) lies 16.8 meV per U higher. The list leaves out the state without moments, which lies at +1790.", "Parallel spins gain 22 meV per U by a distortion that changes the crystal's symmetry, to which an opposed order led. Much of that gain may come from another filling of the f orbitals, and not from the atoms' moves.", "Another order, which lay 0.1 meV per U above parallel spins in the rougher runs, has no final run on this state's structure. So their lead may be smaller.", "It is a half-metal, with its gap in the minority spin. r²SCAN puts the filled 5f levels of uranium too high and the empty ones too low, which can close a gap, and then makes its magnetic order and spin polarisation unreliable.", "The ground state's bands, in r²SCAN+rVV10, touch or overlap only slightly, and that functional can close a real gap.", "Spin–orbit coupling takes the ground state's density of states at the Fermi level from 0.06 to 0.11 per eV per atom."]}}